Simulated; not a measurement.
{"formula": "IrCu5", "space_group": "C2/m", "property": "orbital make-up of the electronic states", "method": {"name": "r²SCAN, with Löwdin's projections of the states", "program": "our DFT code", "known_error": "In our tests on 61 crystals, our DFT code and VASP agreed within 0.05 eV on a centre and 1 point on a share nine times in ten, but another choice of orbitals often changes a share by 10 to 60% of itself, and typically moves a centre by 0.1 eV, or by 0.3 for an early metal's d and 0.7 for a metal's p."}, "notes": ["Our DFT code projects the states on free atoms' orbitals, made orthogonal by Löwdin's method, and our own script averages over energy, so counts and shares are approximate.", "A shell's centre is the mean energy of the middle 80% of its filled states, over all its element's atoms, and its marks are the means around their 10% and 90% points. Its count includes its share of the bonds, so a formally empty shell has one too.", "Energies are from the Fermi level, and states are counted down to −12 eV. A shell may have gaps between its marks, so its centre is a mean and needn't be a level. Weight in a distant band can pull a mark far out, and the centre too.", "Densities of states are of both spins, and are converged to about 5%, except beside narrow peaks and in dips. Those at the Fermi level are averaged over about 0.1 eV, so beside a steep edge they take in its tail.", "The rest of the states lies in shells that aren't named, such as most elements' outer s, or in no orbital, as between the atoms. Most metals' empty p shells aren't projected on, so their neighbours' counts and shares take in part of that weight.", "These states are calculated without spin–orbit coupling, which would split Ir 5d.", "The remaining notes are on the crystal's structure and ground state.", "The magnetic orders were compared without spin–orbit coupling, which is strong on Ir, and can change which is lowest."], "caution": "The crystal's structure or ground state is in some doubt; see the notes after the results.", "structure": {"cell": {"a": 11.057, "b": 2.59, "c": 5.194, "beta": 103.55}, "sites": [["Ir", "2a", 0, 0, 0], ["Cu", "2c", 0, 0, 0.5], ["Cu", "4i", 0.3309, 0, 0.6616], ["Cu", "4i", 0.3309, 0, 0.171]], "relaxed_in": "r²SCAN", "starting_structure": "a calculated one from the Alexandria database"}, "values": {"filled_shells": {"Ir 5d": {"electrons_per_atom": 8.2, "centre_eV": -3.18, "lower_mark_eV": -5.8, "upper_mark_eV": -0.6}, "Cu 3d": {"electrons_per_atom": 9.8, "centre_eV": -2.98, "lower_mark_eV": -4.6, "upper_mark_eV": -1.6}}, "states_at_the_fermi_level_per_eV_per_atom": 0.53, "mean_states_per_eV_per_atom_in_ranges_from_the_fermi_level": {"−1.5 to 0 eV": 0.77, "−0.3 to 0 eV": 0.5, "0 to 0.3 eV": 0.48, "0 to 1.5 eV": 0.34}, "shares_at_the_fermi_level_percent": {"Ir 5d": 44, "Cu 3d": 25, "the rest": 31}, "states_at_the_fermi_level_per_eV_per_atom_of_its_element": {"Ir 5d": 1.42, "Cu 3d": 0.16}}, "ground_state": {"method": "r²SCAN", "program": "our DFT code", "energy_above_hull_meV_per_atom": 51, "magnetic_order": "ferromagnetic", "kind_of_order_is_decided_in_this_method": false}, "notes_on_the_results": {"notes": ["Within 1.5 eV of the Fermi level the density of states, per eV and atom and averaged over about 0.1 eV, is highest (1.54) at the lower end of that range. Within 1.5 eV of the Fermi level it is lowest (0.25) at +1.15 eV.", "The remaining notes are on the crystal's structure and ground state.", "The magnetic order is undecided, since the lowest states are too close to rank with confidence. DFT often gives a metal weak moments that the real one lacks, so this one's may not be real.", "Spin–orbit coupling takes the ground state's largest spin moment from 0.36 to 0.21 μB."]}, "run_times": {"this_property": ["Our DFT code, r²SCAN single point with density of states (6 atoms, 1,372 k-points, 8,788-point k-mesh for the density of states, spin-polarised): 1.9 min on 16 vCPUs (AMD EPYC)."]}}